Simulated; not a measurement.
{"formula": "Fr2NaI", "space_group": "P4/mmm", "property": "band gap", "method": {"name": "HSE06, without phonons or spin–orbit coupling, but for the values that name the coupling", "program": "dft", "known_error": "In our tests HSE06 closed several narrow gaps, of up to 0.3 eV, and an optical one of 0.75 eV. A zero can also be false where the real crystal has a lower symmetry."}, "notes": ["The calculation keeps the crystal's symmetry, so it could miss a gap that needs orbitals or charges to order, or atoms to pair.", "The remaining notes are on the crystal's structure and ground state.", "Nearly all the compounds of Fr from which the hull is built are copies of like elements' compounds, so a missing competing phase is likelier than usual."], "structure": {"cell": {"a": 4.726, "c": 10.664}, "sites": [["Fr", "2g", 0, 0, 0.2905], ["Na", "1c", 0.5, 0.5, 0], ["I", "1d", 0.5, 0.5, 0.5]], "relaxed_in": "r²SCAN+rVV10", "starting_structure": "a guess, made by putting other elements into another crystal's structure, with its cell estimated from like compounds, by learned potentials and a fit to DFT's volumes"}, "values": {"band_gap_eV": 0.0, "band_gap_with_spin_orbit_eV": 0.0}, "ground_state": {"method": "r²SCAN+rVV10", "program": "dft", "energy_above_hull_meV_per_atom": 59, "band_gap_eV": 0.0, "band_gap_with_spin_orbit_eV": 0.0, "magnetic_order": "none"}, "notes_on_the_results": {"notes": ["When HSE06 is made self-consistent with spin–orbit coupling, there is still no gap."]}, "run_times": {"this_property": ["HSE06 single point with band energies (4 atoms, 64 k-points, bands at 1 k-point): 19 s on 16 vCPUs (Intel Xeon).", "r²SCAN+SOC single point with band energies (4 atoms, 128 k-points, with a search for the band edges over many further k-points): 94 s on 16 vCPUs (Intel Xeon).", "HSE06+SOC single point (4 atoms, 64 k-points): 61 min on 32 vCPUs (Intel Xeon).", "r²SCAN single point, 2 runs (4 atoms): 9 s (75 k-points) and 45 s (968 k-points) on 4 vCPUs (Intel Xeon).", "r²SCAN single point with band energies (4 atoms, 196 k-points, bands at 121 k-points): 40 s on 4 vCPUs (Intel Xeon).", "Together these used 33 vCPU-hours."]}}